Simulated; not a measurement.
{"formula": "SrCa2ZnO4", "space_group": "Cmcm", "property": "orbital make-up of the electronic states", "method": {"name": "r²SCAN, with Löwdin's projections of the states", "program": "our DFT code", "known_error": "In our tests on 61 crystals, our DFT code and VASP agreed within 0.05 eV on a centre and 1 point on a share nine times in ten, but another choice of orbitals often changes a share by 10 to 60% of itself, and typically moves a centre by 0.1 eV, or by 0.3 for an early metal's d and 0.7 for a metal's p."}, "notes": ["Our DFT code projects the states on free atoms' orbitals, made orthogonal by Löwdin's method, and our own script averages over energy, so counts and shares are approximate.", "A shell's centre is the mean energy of the middle 80% of its filled states, over all its element's atoms, and its marks are the means around their 10% and 90% points. Its count includes its share of the bonds, so a formally empty shell has one too.", "What a shell has below the lowest energy that is counted, as in the 2s bands of N, O and F, is left out, so its count can be short.", "In our tests against measurement (in arXiv:1505.05245 and arXiv:2007.11150), r²SCAN put the d states of Zn and Cd 1.6 to 3.2 eV too high.", "Energies are from the valence-band top, and states are counted down to −12 eV, or −17 for Zn 3d. A shell may have gaps between its marks, so its centre is a mean and needn't be a level. Weight in a distant band can pull a mark far out, and the centre too.", "The shares of the highest filled and the lowest empty state are means over any states that are degenerate with them. Those within 0.3 eV can differ, since a flatter band nearby can outweigh that state.", "The empty d shells of Sr and Ca are projected on for the shares, and not for the counts.", "The d shells of Sr and Ca are wide enough to take in part of the neighbours' states, so their weight in the filled states can be too high.", "The remaining notes are on the crystal's structure and ground state.", "The gap in r²SCAN is typically 20 to 30% too narrow, by our tests."], "caution": "Some of these results are doubtful; see the notes after them.", "structure": {"cell": {"a": 3.381, "b": 11.418, "c": 11.669}, "sites": [["Sr", "4c", 0, 0.1123, 0.25], ["Ca", "8f", 0, 0.3701, 0.0433], ["Zn", "4c", 0, 0.8446, 0.25], ["O", "4a", 0, 0, 0], ["O", "4c", 0, 0.4393, 0.25], ["O", "8f", 0, 0.2638, 0.6225]], "relaxed_in": "r²SCAN", "starting_structure": "a calculated one from the Alexandria database"}, "values": {"filled_shells": {"Zn 3d": {"electrons_per_atom": 9.9, "centre_eV": -5.0, "lower_mark_eV": -5.4, "upper_mark_eV": -2.7}, "O 2p": {"electrons_per_atom": 5.4, "centre_eV": -1.35, "lower_mark_eV": -3.7, "upper_mark_eV": -0.3}}, "shares_within_0.3_eV_of_the_valence_band_top_percent": {"O 2p": 89, "Zn 3d": 4, "Ca 3d": 3, "Sr 4d": 1, "the rest": 2}, "shares_within_0.3_eV_of_the_conduction_band_bottom_percent": {"O 2p": 11, "Sr 4d": 5, "Ca 3d": 3, "the rest": 80}, "shares_of_the_highest_filled_state_percent": {"O 2p": 90, "Zn 3d": 7, "Ca 3d": 2, "the rest": 2}, "shares_of_the_lowest_empty_state_percent": {"O 2p": 8, "Sr 4d": 4, "Ca 3d": 3, "the rest": 85}}, "ground_state": {"method": "r²SCAN", "program": "our DFT code", "energy_above_hull_meV_per_atom": 38, "magnetic_order": "none"}, "notes_on_the_results": {"notes": ["The rest of the states lies in shells that aren't named, such as most elements' outer s, or in no orbital, as between the atoms. At the conduction-band bottom it is so large that the named shells are a poor description. Most metals' empty p shells aren't projected on, so their neighbours' counts and shares take in part of that weight."]}, "run_times": {"this_property": ["Our DFT code, r²SCAN single point with density of states, 2 runs (16 atoms, 192 k-points, 1,445-point k-mesh for the density of states): 29 to 32 s each on 16 vCPUs (AMD EPYC).", "Of these, the runs added for the analysis of the shells (methods run: r²SCAN) used 7.7 vCPU-minutes.", "Of these, the runs added for the analysis of the band edges (methods run: r²SCAN) used 8.5 vCPU-minutes.", "A calculation may also rest on runs that weren't added for it."]}}